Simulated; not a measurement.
{"material": "Ag(001) on Ta₂B(101) (CuAl₂ structure)", "family": "metal films on borides", "design": {"metal": "Ag(001)", "substrate": "Ta2B(101)"}, "interface": "Ag(001) on Ta₂B(101) (CuAl₂ structure)", "metal_structure": "fcc", "model": "A clean film on a clean face, at 0 K. It is strained to a common cell with at least six of its atoms to a layer, and never to a smaller one or a multiple of that, even where the two lattices match, so it usually meets the face at many different sites. The work of adhesion is the work to part them, or twice the metal's surface energy if that is less. The contact angle follows from it by the Young–Dupré equation.", "method": "r²SCAN+rVV10 with PAW at 450 eV, in the DFT code. The learned potential PET-MAD searched for the face's reconstruction and the film's placing, and DFT relaxed the lowest that it found, with the ceramic's lower half held and the film's outer layers rigid. There is no dipole correction. Each material's crystal and surface energy, and an insulator's band edges, were calculated once beforehand, and aren't among this design's timed runs.", "check_against_measurements": {"summary": "The work of adhesion was compared with published wetting, mostly read at second hand (Samsonov 1973, Passerone 2006 and 2007, and others). Nearly all is of liquid drops, whose works were divided by 0.78, the median ratio of the liquids' measured tensions to the calculated surface energies. On 18 pairs, changes were 1.21 J/m² off, against 1.36 for predicting none. All 18 were calculated to wet fully, though 13 were measured at over 90°, perhaps on oxidised faces. Each value is then twice the metal's surface energy, whatever the substrate. With one disputed pair, Cu on TiB₂, the method is no better than predicting no change. The height is unchecked. Those pairs are all on TiB₂, ZrB₂ and HfB₂, so the other borides are unchecked, as are films of Sb, Bi and compounds.", "properties": {"work of adhesion": {"bar": "missed, with an error in a change of 1.21 J/m² where at most 0.45 was allowed, and 55% of signs right where 80% were needed", "least_change_taken_as_resolved": "1.3 J/m²"}}}, "work_of_adhesion_J_per_m2": 2.59, "work_to_part_J_per_m2": 2.88, "work_to_part_before_sides_relax_J_per_m2": 3.05, "work_to_part_by_PET_MAD_J_per_m2": 2.48, "contact_angle_degrees": 0, "metal_surface_energy_J_per_m2": 1.29, "ceramic_surface_energy_mean_of_both_faces_J_per_m2": 3.65, "first_layer_above_highest_ceramic_atom_angstrom": 2.02, "first_layer_to_nearest_ceramic_atom": {"Ag–Ta": {"least_angstrom": 2.69, "mean_angstrom": 2.79}, "Ag–B": {"least_angstrom": 2.45, "mean_angstrom": 3.17}}, "in_the_top_angstrom_of_a_cell_of_the_bare_face": "2 Ta and 1 B", "area_angstrom2": 65.3, "film_principal_strains": [0.002, -0.0184], "angle_as_laid_between_film_shortest_in_plane_bond_and_face_shortest_repeat_degrees": 37.4, "k_mesh": [5, 2, 1], "crystals": ["Ta₂B is indexed in I4/mcm, with a = 5.775 Å, c = 4.853 Å, as DFT relaxed it. It started from the Crystallography Open Database's entry 1511330, which PET-MAD relaxed first."], "structure_relaxed_by_PET_MAD": {"cell_angstrom": [[3.511, 4.586, 0.0], [-10.739, 4.586, 0.0], [0.0, 0.0, 29.078]], "elements": ["Ta", "Ta", "Ta", "B", "B", "B", "Ta", "Ta", "Ta", "Ta", "Ta", "Ta", "B", "B", "B", "Ta", "Ta", "Ta", "Ta", "Ta", "Ta", "B", "B", "B", "Ta", "Ta", "Ta", "Ta", "Ta", "Ta", "B", "B", "B", "Ta", "Ta", "Ta", "Ta", "Ta", "Ta", "B", "B", "B", "Ta", "Ta", "Ta", "Ta", "Ta", "Ta", "B", "B", "B", "Ta", "Ta", "Ta", "Ag", "Ag", "Ag", "Ag", "Ag", "Ag", "Ag", "Ag", "Ag", "Ag", "Ag", "Ag", "Ag", "Ag", "Ag", "Ag", "Ag", "Ag", "Ag", "Ag", "Ag", "Ag", "Ag", "Ag", "Ag", "Ag", "Ag", "Ag", "Ag", "Ag", "Ag", "Ag"], "positions_angstrom": [[-6.762, 3.954, 5.5], [2.738, 3.954, 5.5], [-2.012, 3.954, 5.5], [-5.694, 8.023, 5.976], [0.295, 3.438, 5.976], [-4.455, 3.438, 5.976], [-4.429, 5.758, 6.018], [-9.179, 5.758, 6.018], [0.321, 5.758, 6.018], [-2.055, 6.34, 7.234], [-6.805, 6.34, 7.234], [-0.816, 1.755, 7.234], [-6.669, 8.757, 7.446], [-0.68, 4.171, 7.446], [-5.43, 4.171, 7.446], [-7.874, 3.683, 7.908], [1.626, 3.683, 7.908], [-3.124, 3.683, 7.908], [-4.492, 5.802, 9.08], [-9.242, 5.802, 9.08], [0.258, 5.802, 9.08], [-2.155, 5.293, 9.565], [-6.905, 5.293, 9.565], [-0.916, 0.708, 9.565], [-5.612, 3.084, 9.727], [-6.851, 7.669, 9.727], [-0.862, 3.084, 9.727], [-8.017, 3.631, 11.02], [1.483, 3.633, 11.006], [-3.272, 3.635, 11.013], [-3.177, 6.031, 11.107], [-7.924, 6.028, 11.104], [-1.935, 1.442, 11.096], [-5.614, 5.563, 11.649], [0.379, 0.972, 11.637], [-0.865, 5.566, 11.641], [-5.787, 3.095, 12.814], [-7.017, 7.68, 12.803], [-1.038, 3.093, 12.786], [-4.715, 7.195, 13.36], [1.278, 2.608, 13.301], [-3.467, 2.61, 13.332], [-3.356, 5.038, 13.48], [-8.071, 5.051, 13.477], [1.419, 5.051, 13.45], [-5.734, 5.632, 14.907], [0.31, 1.018, 14.822], [-0.952, 5.592, 14.808], [-5.702, 7.978, 14.726], [0.272, 3.379, 14.677], [-4.447, 3.352, 14.732], [-3.356, 7.426, 15.29], [-8.208, 7.547, 15.25], [-2.12, 2.854, 15.273], [-0.334, 6.947, 17.386], [-2.424, 8.69, 17.553], [-4.617, 10.259, 17.234], [-6.981, 12.135, 17.114], [1.481, 9.301, 17.391], [-0.731, 10.87, 17.593], [-6.29, 8.055, 17.172], [-8.741, 9.815, 17.125], [0.065, 4.896, 19.401], [-2.205, 6.632, 19.525], [-4.499, 8.392, 19.48], [-6.707, 10.097, 19.29], [1.812, 7.194, 19.336], [-0.431, 8.898, 19.551], [-2.759, 10.7, 19.505], [-4.948, 12.393, 19.238], [-0.215, 6.93, 21.54], [-2.461, 8.65, 21.54], [-4.707, 10.369, 21.54], [-6.953, 12.089, 21.54], [1.54, 9.223, 21.54], [-0.706, 10.942, 21.54], [-6.462, 8.077, 21.54], [-8.708, 9.796, 21.54], [0.03, 4.924, 23.578], [-2.216, 6.644, 23.578], [-4.462, 8.363, 23.578], [-6.708, 10.083, 23.578], [1.786, 7.217, 23.578], [-0.46, 8.936, 23.578], [-2.706, 10.656, 23.578], [-4.952, 12.376, 23.578]]}, "structure_relaxed_by_DFT": {"cell_angstrom": [[3.511, 4.586, 0.0], [-10.739, 4.586, 0.0], [0.0, 0.0, 29.078]], "elements": ["Ta", "Ta", "Ta", "B", "B", "B", "Ta", "Ta", "Ta", "Ta", "Ta", "Ta", "B", "B", "B", "Ta", "Ta", "Ta", "Ta", "Ta", "Ta", "B", "B", "B", "Ta", "Ta", "Ta", "Ta", "Ta", "Ta", "B", "B", "B", "Ta", "Ta", "Ta", "Ta", "Ta", "Ta", "B", "B", "B", "Ta", "Ta", "Ta", "Ta", "Ta", "Ta", "B", "B", "B", "Ta", "Ta", "Ta", "Ag", "Ag", "Ag", "Ag", "Ag", "Ag", "Ag", "Ag", "Ag", "Ag", "Ag", "Ag", "Ag", "Ag", "Ag", "Ag", "Ag", "Ag", "Ag", "Ag", "Ag", "Ag", "Ag", "Ag", "Ag", "Ag", "Ag", "Ag", "Ag", "Ag", "Ag", "Ag"], "positions_angstrom": [[-6.762, 3.954, 5.5], [2.738, 3.954, 5.5], [-2.012, 3.954, 5.5], [-5.694, 8.023, 5.976], [0.295, 3.438, 5.976], [-4.455, 3.438, 5.976], [-4.429, 5.758, 6.018], [-9.179, 5.758, 6.018], [0.321, 5.758, 6.018], [-2.055, 6.34, 7.234], [-6.805, 6.34, 7.234], [-0.816, 1.755, 7.234], [-6.669, 8.757, 7.446], [-0.68, 4.171, 7.446], [-5.43, 4.171, 7.446], [-7.874, 3.683, 7.908], [1.626, 3.683, 7.908], [-3.124, 3.683, 7.908], [-4.492, 5.802, 9.08], [-9.242, 5.802, 9.08], [0.258, 5.802, 9.08], [-2.155, 5.293, 9.565], [-6.905, 5.293, 9.565], [-0.916, 0.708, 9.565], [-5.612, 3.084, 9.727], [-6.851, 7.669, 9.727], [-0.862, 3.084, 9.727], [-8.014, 3.642, 10.997], [1.487, 3.643, 10.984], [-3.264, 3.647, 10.993], [-3.201, 6.05, 11.125], [-7.951, 6.048, 11.123], [-1.96, 1.46, 11.11], [-5.632, 5.548, 11.625], [0.358, 0.959, 11.618], [-0.885, 5.556, 11.619], [-5.75, 3.088, 12.796], [-6.986, 7.664, 12.786], [-1.003, 3.084, 12.766], [-4.7, 7.169, 13.292], [1.296, 2.586, 13.25], [-3.449, 2.586, 13.273], [-3.331, 5.013, 13.457], [-8.053, 5.014, 13.451], [1.434, 5.02, 13.42], [-5.718, 5.624, 14.85], [0.332, 1.007, 14.766], [-0.929, 5.571, 14.74], [-5.676, 7.955, 14.699], [0.292, 3.362, 14.652], [-4.419, 3.338, 14.707], [-3.346, 7.361, 15.234], [-8.192, 7.519, 15.214], [-2.097, 2.787, 15.226], [-0.343, 6.926, 17.298], [-2.404, 8.693, 17.453], [-4.612, 10.234, 17.168], [-6.976, 12.094, 17.064], [1.48, 9.278, 17.299], [-0.718, 10.878, 17.54], [-6.291, 8.044, 17.119], [-8.739, 9.776, 17.064], [0.053, 4.88, 19.295], [-2.203, 6.632, 19.43], [-4.481, 8.377, 19.401], [-6.71, 10.076, 19.218], [1.798, 7.176, 19.252], [-0.428, 8.887, 19.448], [-2.758, 10.69, 19.41], [-4.953, 12.367, 19.184], [-0.216, 6.925, 21.414], [-2.462, 8.644, 21.414], [-4.708, 10.364, 21.414], [-6.954, 12.084, 21.414], [1.54, 9.218, 21.414], [-0.706, 10.937, 21.414], [-6.463, 8.071, 21.414], [-8.709, 9.791, 21.414], [0.03, 4.919, 23.452], [-2.216, 6.638, 23.452], [-4.462, 8.358, 23.452], [-6.708, 10.077, 23.452], [1.785, 7.211, 23.452], [-0.461, 8.931, 23.452], [-2.707, 10.65, 23.452], [-4.953, 12.37, 23.452]]}, "work_of_adhesion_is_capped": "The calculated work to part is larger than the metal's own work of cohesion, so the work of adhesion is the latter. The work to part is the interface's, and a margin of under about 0.1 J/m² doesn't settle which would break first.", "run_times": ["search of a film's placings with PET-MAD (86 atoms): 47 s on 16 vCPUs (AMD EPYC).", "r²SCAN+rVV10 relaxation of a slab, 5 runs (32 to 86 atoms): 32 to 262 s each on 16 vCPUs (AMD EPYC, Intel Xeon)."]}